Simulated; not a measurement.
{"formula": "Mg6IrAg3", "space_group": "P2_1/m", "property": "Mössbauer parameters", "of": {"nucleus": "193Ir"}, "method": {"name": "r²SCAN", "program": "dft", "known_error": "These runs use's own PAW data, which differ from the ground state's."}, "notes": ["Spin–orbit coupling is left out, which can move the gradients at and beside Ir. In our tests it moved some heavy elements' by next to nothing, and Bi's in Bi₂Se₃ by over half.", "Where the asymmetry is near 1, the signs and Vzz's axis say little."], "structure": {"cell": {"a": 8.081, "b": 4.611, "c": 9.915, "beta": 105.59}, "sites": [["Mg", "2e", 0.0403, 0.25, 0.4015], ["Mg", "2e", 0.2771, 0.25, 0.995], ["Mg", "2e", 0.3571, 0.25, 0.2906], ["Mg", "2e", 0.4363, 0.25, 0.6065], ["Mg", "2e", 0.641, 0.25, 0.1743], ["Mg", "2e", 0.8545, 0.25, 0.8124], ["Ir", "2e", 0.5564, 0.25, 0.8843], ["Ag", "2e", 0.1495, 0.25, 0.7051], ["Ag", "2e", 0.7454, 0.25, 0.5073], ["Ag", "2e", 0.9506, 0.25, 0.1007]], "relaxed_in": "r²SCAN", "starting_structure": "a calculated one from the Alexandria database"}, "values": {"sites": {"Ir": {"isomer_shift_mm_per_s": 0.13, "quadrupole_splitting_mm_per_s": -0.41, "Vzz_1e21_V_per_m2": -2.34, "asymmetry": 0.92, "Vzz_axis": "at 30° to its shortest bond (to Mg)"}}}, "ground_state": {"method": "r²SCAN", "program": "dft", "energy_above_hull_meV_per_atom": 46, "magnetic_order": "none"}, "notes_on_the_results": {"notes": ["The parameters are for atoms at rest. Velocities are for the γ ray of 73 keV. The splitting has the sign of eQVzz, for the ground level's tabulated quadrupole moment Q of +751 mb (Stone, IAEA, INDC(NDS)-0833, 2021).", "At Ir, a coarser mesh of k-points changes the quadrupole splitting by 0.03 mm/s.", "By Löwdin's projections in the DFT code, Ir's d orbitals hold 8.77 electrons, and dxy + dx²−y² − (dxz + dyz)/2 − dz² is +0.01, with z along the axis of Vzz. These counts move charge from anions to cations, so they compare only between sites with like neighbours, and to about 0.03 electron. A positive imbalance makes Vzz more positive, but uneven p orbitals, which aren't counted, often outweigh it.", "The isomer shift is against Ir metal, from the density at the nucleus by a straight line that is fitted to the measured shifts of 7 sites. So few sites make the known error itself unsure, and five of them are complex ions, which we calculated in salts of our own choice."]}, "run_times": {"this_property": ["r²SCAN single point with electric field gradients (20 atoms, 540 k-points): 46 s on 16 vCPUs (Intel Xeon).", "r²SCAN single point with electric field gradients on a coarser k-mesh as a check (20 atoms, 240 k-points): 3.4 min on 4 vCPUs (Intel Xeon).", "r²SCAN single point (20 atoms, 240 k-points): 38 s on 16 vCPUs (Intel Xeon).", "Together these used 36 vCPU-minutes."]}}